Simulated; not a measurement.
{"formula": "EuCd2P2", "space_group": "P-3m1", "property": "pair of antisites", "of": {"defect": "Cd and Eu on each other's sites", "charge": 0}, "method": {"name": "r²SCAN supercell, relaxed in a fixed cell", "program": "dft", "known_error": "It wasn't checked against measurement; in our tests larger cells changed it by up to 0.52 eV, and may change it by more where the two atoms aren't neighbours or leave their sites."}, "notes": ["Two nearby atoms of unlike elements, from among Cd and Eu, were exchanged in a ferromagnetic supercell of 50 atoms that repeats every 10.3 Å, and all atoms were relaxed in the fixed cell.", "The remaining notes are on the crystal's structure and ground state.", "r²SCAN can make the volume of a compound of divalent Eu 5% too small.", "r²SCAN can choose the wrong magnetic order in a metal."], "caution": "The crystal's structure or ground state is in some doubt; see the notes after the results.", "values": {"energy_to_exchange_two_nearby_atoms_eV": 2.24}, "structure": {"cell": {"a": 4.335, "c": 7.112}, "sites": [["Eu", "1a", 0, 0, 0], ["Cd", "2d", "1/3", "2/3", 0.3618], ["P", "2d", "1/3", "2/3", 0.7532]], "relaxed_in": "r²SCAN", "starting_structure": "a calculated one from the Materials Project"}, "ground_state": {"method": "r²SCAN", "program": "dft", "energy_above_hull_meV_per_atom": 0, "magnetic_order": "ferromagnetic", "kind_of_order_is_decided_in_this_method": false}, "notes_on_the_results": {"notes": ["The pair is Cd–Eu (3.59 Å), whose exchange takes 2.24 eV.", "The mean distance to the atoms that were nearest to each site goes from 2.67 to 2.79 Å with Eu on Cd's site (4 P) and from 3.06 to 3.07 Å with Cd on Eu's site (6 P, which end at 2.91 to 3.25 Å).", "The exchanged atoms' moments: Eu +6.7 μB, against +6.8 on its own site. Each is counted in a sphere whose size follows the atom's shortest bond, so part of a change can come from that. It changes the crystal's net moment by −0.61 μB. The defect shifts the Fermi level of so small a cell, so the energy can lie 0.5 eV above a lone defect's.", "A learned potential (PET-OMat) gave DFT its first guess, and found no other low minimum by pushing the atoms around this pair, leaving aside any in which it goes back.", "The remaining notes are on the crystal's structure and ground state.", "The magnetic order is undecided, since the lowest states are too close to rank with confidence.", "r²SCAN puts europium's filled 4f states too high, which often closes a gap, and then makes its magnetic order unreliable. In that functional the crystal's electrons nearly fill whole bands, so the real one may well be a semiconductor."]}, "run_times": {"this_property": ["The learned potential PET-OMat, relaxations of a supercell with an antisite pair (50 atoms, 1 defect position): 27 s on 16 vCPUs (AMD EPYC).", "r²SCAN relaxation in a fixed cell, 2 runs (50 atoms, 18 k-points, spin-polarised, 4 steps): 2.1 to 3.7 min each on 16 vCPUs.", "r²SCAN single point, 3 runs (spin-polarised): from 1.8 min (50 atoms, 18 k-points) to 23 min (50 atoms, 150 k-points) on 16 vCPUs (Intel Xeon), summing to 28 min.", "r²SCAN single point (5 atoms, 180 k-points, spin-polarised): 25 s on 4 vCPUs (Intel Xeon).", "Together these used 9.1 vCPU-hours.", "Its runs, timed or not, include those on the perfect crystal."]}}